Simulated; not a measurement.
{"formula": "La2MgAg", "space_group": "P4/mmm", "property": "plasma frequency and Fermi velocity", "method": {"name": "r²SCAN", "program": "The DFT code and BoltzTraP2 26.3.1", "known_error": "In our tests on 28 metals, its plasma frequencies missed the measured ones by 13% in the median and were mostly too high, most of all in the magnets Fe and FeSn, at 1.7 and 2.6 times the measured."}, "notes": ["BoltzTraP2 interpolated the bands from 175 irreducible k-points. The sums over the Fermi surface are at 300 K, without spin–orbit coupling. The plasma frequency is Drude's, unscreened. All electrons are taken to have one mean free path λ, which isn't calculated. Correlations that make electrons heavier are left out."], "caution": "The crystal's structure or ground state is in some doubt; see the notes after the results.", "values": {"plasma_frequency_eV": 3.56, "rms_fermi_velocity_1e5_m_per_s": 4.24, "resistivity_times_mean_free_path_1e-16_ohm_m2": 19.8, "lowest_plasma_frequency_eV": 3.53, "highest_plasma_frequency_eV": 3.62, "resistivity_times_mean_free_path_along_best_axis_1e-16_ohm_m2": 18.4, "resistivity_times_mean_free_path_along_worst_axis_1e-16_ohm_m2": 20.6}, "structure": {"cell": {"a": 3.919, "c": 7.679}, "sites": [["La", "2g", 0, 0, 0.2631], ["Mg", "1c", 0.5, 0.5, 0], ["Ag", "1d", 0.5, 0.5, 0.5]], "relaxed_in": "r²SCAN", "starting_structure": "a calculated one from the Alexandria database"}, "ground_state": {"method": "r²SCAN", "program": "dft", "energy_above_hull_meV_per_atom": 19, "magnetic_order": "none"}, "notes_on_the_results": {"notes": ["The plasma frequency is 3.53 eV in the ab plane and 3.62 along c, with a root mean square of 3.56. On their own k-mesh, these sums have 0.79 states per eV and atom at the Fermi level.", "The resistivity times λ is 20.6 × 10⁻¹⁶ Ω m² in the ab plane and 18.4 along c, with a harmonic mean of 19.8.", "The remaining notes are on the crystal's structure and ground state.", "Learned potentials relaxed some other structures of this formula and put them higher, and DFT didn't calculate them, so one may still be lower."]}, "run_times": {"this_property": ["r²SCAN single point with band energies, 3 runs (4 atoms, 384 k-points): from 11 s (bands at 72 k-points) to 20 s (bands at 320 k-points) on 4 vCPUs (AMD EPYC), summing to 45 s.", "BoltzTraP2, band interpolation and Boltzmann transport, 2 runs (4 atoms): 5 s (4 bands, 72 irreducible k-points) and 6 s (5 bands, 175 irreducible k-points) on 4 vCPUs (AMD EPYC).", "Together these used 3.7 vCPU-minutes."]}}